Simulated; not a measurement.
{"formula": "Sc2TiO5", "space_group": "Cmc2_1", "property": "elastic stiffness", "method": {"name": "r²SCAN, from the stresses under strains of about 1% with the atoms relaxed, at 0 K", "program": "dft", "known_error": "In our tests of r²SCAN on semiconductors and insulators without moments, the bulk modulus was typically 6% from the measured one (167 crystals), and the shear modulus 4%, mostly too high (57)."}, "notes": ["The constants are the independent ones, in Voigt's notation, with x along a and y in the plane of a and b.", "The first three moduli are a polycrystal's, as Hill's means of Reuss's and Voigt's bounds, and they give the sound speeds and the Debye temperature. The hydrostatic bulk modulus is a single crystal's, in the limit of zero pressure. The minimum conductivity is Cahill's estimate of what vibrations alone would carry in the same solid fully disordered, at high temperature, and isn't the crystal's.", "An elastically stable crystal can still have unstable vibrations.", "The remaining notes are on the crystal's structure and ground state.", "In a wide-gap oxide of Ti, V, Nb, Ta, Mo or W, the gap in r²SCAN is typically 0 to 15% below the measured edge of absorption, by our tests."], "structure": {"cell": {"a": 3.844, "b": 10.14, "c": 10.242}, "sites": [["Sc", "4a", 0, 0.1372, 0], ["Sc", "4a", 0, 0.1943, 0.3129], ["Ti", "4a", 0, 0.1331, 0.6226], ["O", "4a", 0, 0.0371, 0.1824], ["O", "4a", 0, 0.0539, 0.455], ["O", "4a", 0, 0.2289, 0.8049], ["O", "4a", 0, 0.3008, 0.4957], ["O", "4a", 0, 0.3148, 0.1332]], "relaxed_in": "r²SCAN", "starting_structure": "a calculated one from the Materials Project"}, "values": {"bulk_modulus_GPa": 173, "shear_modulus_GPa": 71.3, "young_modulus_GPa": 188, "poisson_ratio": 0.32, "elastically_stable": true, "elastic_constants_GPa": {"C11": 288, "C12": 143, "C13": 110, "C22": 292, "C23": 96.0, "C33": 282, "C44": 87.7, "C55": 85.7, "C66": 35.8}, "density_g_per_cm3": 3.62, "hydrostatic_bulk_modulus_GPa": 172, "bulk_modulus_bounds_GPa": [172, 173], "shear_modulus_bounds_GPa": [66.7, 76.0], "universal_anisotropy_index": 0.71, "bulk_over_shear_modulus": 2.42, "young_moduli_along_x_y_z_GPa": [202, 214, 232], "linear_compressibilities_along_x_y_z_per_TPa": [1.69, 1.85, 2.26], "longitudinal_sound_speed_km_per_s": 8.6, "transverse_sound_speed_km_per_s": 4.44, "mean_sound_speed_km_per_s": 4.97, "debye_temperature_K": 638, "minimum_lattice_thermal_conductivity_W_per_m_K": 1.8}, "ground_state": {"method": "r²SCAN", "program": "dft", "energy_above_hull_meV_per_atom": 0, "magnetic_order": "none"}, "run_times": {"this_property": ["r²SCAN relaxation in a fixed cell for the elastic constants, 7 runs (16 atoms, 96 k-points): from 16 s (2 steps) to 55 s (8 steps) on 16 vCPUs, summing to 4.7 min."]}}